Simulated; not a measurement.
{"formula": "PbPt2O4", "space_group": "P-1", "property": "orbital make-up of the electronic states", "method": {"name": "r²SCAN, with Löwdin's projections of the states", "program": "our DFT code", "known_error": "In our tests on 61 crystals, our DFT code and VASP agreed within 0.05 eV on a centre and 1 point on a share nine times in ten, but another choice of orbitals often changes a share by 10 to 60% of itself, and typically moves a centre by 0.1 eV, or by 0.3 for an early metal's d and 0.7 for a metal's p."}, "notes": ["Our DFT code projects the states on free atoms' orbitals, made orthogonal by Löwdin's method, and our own script averages over energy, so counts and shares are approximate.", "A shell's centre is the mean energy of the middle 80% of its filled states, over all its element's atoms, and its marks are the means around their 10% and 90% points. Its count includes its share of the bonds, so a formally empty shell has one too.", "What a shell has below the lowest energy that is counted, as in the 2s bands of N, O and F, is left out, so its count can be short.", "Energies are from the Fermi level, and states are counted down to −12 eV, or −17 for Pb 6s. A shell may have gaps between its marks, so its centre is a mean and needn't be a level. Weight in a distant band can pull a mark far out, and the centre too.", "Densities of states are of both spins, and are converged to about 5%, except beside narrow peaks and in dips. Those at the Fermi level are averaged over about 0.1 eV, so beside a steep edge they take in its tail.", "The rest of the states lies in shells that aren't named, such as most elements' outer s, or in no orbital, as between the atoms. Most metals' empty p shells aren't projected on, so their neighbours' counts and shares take in part of that weight.", "These states are calculated without spin–orbit coupling, which would split Pb 6p and Pt 5d."], "caution": "The crystal's structure or ground state is in some doubt; see the notes after the results.", "values": {"filled_shells": {"Pb 6s": {"electrons_per_atom": 1.8, "centre_eV": -6.5, "lower_mark_eV": -8.8, "upper_mark_eV": -1.6}, "Pb 6p": {"electrons_per_atom": 1.0, "centre_eV": -3.99, "lower_mark_eV": -7.1, "upper_mark_eV": -0.9}, "Pt 5d": {"electrons_per_atom": 8.0, "centre_eV": -3.47, "lower_mark_eV": -7.2, "upper_mark_eV": -1.0}, "O 2p": {"electrons_per_atom": 4.9, "centre_eV": -4.48, "lower_mark_eV": -7.6, "upper_mark_eV": -1.3}}, "states_at_the_fermi_level_per_eV_per_atom": 0.35, "mean_states_per_eV_per_atom_in_ranges_from_the_fermi_level": {"−1.5 to 0 eV": 0.57, "−0.3 to 0 eV": 0.44, "0 to 0.3 eV": 0.28, "0 to 1.5 eV": 0.097}, "shares_at_the_fermi_level_percent": {"Pt 5d": 43, "O 2p": 43, "Pb 6s": 6, "Pb 6p": 4, "the rest": 5}, "states_at_the_fermi_level_per_eV_per_atom_of_its_element": {"Pb 6s": 0.15, "Pb 6p": 0.09, "Pt 5d": 0.53, "O 2p": 0.26}}, "structure": {"cell": {"a": 5.598, "b": 6.144, "c": 6.684, "alpha": 115.55, "beta": 96.9, "gamma": 109.07}, "sites": [["Pb", "2i", 0.3582, 0.7487, 0.6409], ["Pt", "1a", 0, 0, 0], ["Pt", "1b", 0, 0, 0.5], ["Pt", "1c", 0, 0.5, 0], ["Pt", "1e", 0.5, 0.5, 0], ["O", "2i", 0.0187, 0.36, 0.2233], ["O", "2i", 0.1324, 0.8945, 0.2238], ["O", "2i", 0.3344, 0.3349, 0.6578], ["O", "2i", 0.3731, 0.1563, 0.9962]], "relaxed_in": "r²SCAN", "starting_structure": "a calculated one from the Materials Project"}, "ground_state": {"method": "r²SCAN", "program": "our DFT code", "energy_above_hull_meV_per_atom": 0, "magnetic_order": "none"}, "notes_on_the_results": {"notes": ["Within 1.5 eV of the Fermi level the density of states, per eV and atom and averaged over about 0.1 eV, is highest (0.89) at the lower end of that range. Unaveraged, it is under 0.002, as in a gap or a very light band, from about +1.22 to +1.42 eV.", "The remaining notes are on the crystal's structure and ground state.", "Learned potentials relaxed some other structures of this formula and put them higher, and DFT didn't calculate them, so one may still be lower."]}, "run_times": {"this_property": ["Our DFT code, r²SCAN single point with density of states (14 atoms, 294 k-points, 2,028-point k-mesh for the density of states): 68 s on 16 vCPUs (AMD EPYC)."]}}